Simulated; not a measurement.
{"formula": "NaP15", "space_group": "P-1", "property": "point defect", "of": {"defect": "O on P's site", "site": ["P", "2i", 0.1073, 0.9133, 0.3515]}, "method": {"name": "DD-RSH-CAM supercell at one k-point, with the atoms held where r²SCAN+rVV10 left them after a search in PBEsol, and corrected for its size", "program": "VASP 6.6.1, with our DFT code for the band gap and the permittivities, and pydefect 0.10.1 for the correction", "known_error": "Seventeen donors' levels were 0.19 eV from measured ones on average, but the six deeper than 0.1 eV were 0.4 off and the worst 1.7."}, "notes": ["Only the nearest neighbours are listed, so longer bonds may be left out.", "The remaining notes are on the crystal's structure and ground state.", "The gap in r²SCAN+rVV10 is typically 20 to 30% too narrow, by our tests."], "caution": "Some of these results are doubtful; see the notes after them.", "values": {"host_band_gap_eV": 2.19, "stable_charges": [1, -1], "transition_levels": [{"charges": "+1/-1", "above_valence_band_eV": 1.56, "below_conduction_band_eV": 0.63}]}, "structure": {"cell": {"a": 6.965, "b": 9.101, "c": 11.546, "alpha": 92.58, "beta": 100.03, "gamma": 106.96}, "sites": [["Na", "2i", 0.2109, 0.2113, 0.4985], ["P", "2i", 0.0122, 0.3392, 0.9037], ["P", "2i", 0.0221, 0.4446, 0.3361], ["P", "2i", 0.0193, 0.9013, 0.1614], ["P", "2i", 0.1073, 0.9133, 0.3515], ["P", "2i", 0.1054, 0.758, 0.7959], ["P", "2i", 0.2147, 0.5945, 0.2312], ["P", "2i", 0.2582, 0.4796, 0.6703], ["P", "2i", 0.2859, 0.8635, 0.6662], ["P", "2i", 0.3074, 0.9883, 0.0942], ["P", "2i", 0.3119, 0.4533, 0.8631], ["P", "2i", 0.3382, 0.6885, 0.9326], ["P", "2i", 0.3487, 0.8082, 0.3556], ["P", "2i", 0.3765, 0.2377, 0.1354], ["P", "2i", 0.4656, 0.0804, 0.7726], ["P", "2i", 0.4937, 0.7152, 0.6716]], "relaxed_in": "r²SCAN+rVV10", "starting_structure": "a calculated one from the Materials Project"}, "ground_state": {"method": "r²SCAN+rVV10", "program": "our DFT code", "energy_above_hull_meV_per_atom": 0, "magnetic_order": "none"}, "notes_on_the_results": {"notes": ["Charges from +1 to −1 were calculated, in a supercell of 64 atoms whose images lie 9.7 Å apart. There, at one mean-value k-point, away from Γ, VASP relaxed 13 defect structures with PBEsol, and then, with r²SCAN+rVV10, the best at each charge that the defect held. A relaxation stops, often at its first step in the second functional, once it is predicted to gain under 4 meV more in the first or 8 meV in the second, and that gain is counted. One that runs out of steps may have up to 50 meV left. The size correction (after Kumagai and Oba) uses a static permittivity of 7.7 to 11.4 by axis. Of three sites it is on the one that is lowest at a charge of +1, by 1.97 and 2.06 eV in PBEsol. Its other charges were started only there, and on another site its levels may differ. Of the 15 sites that P has, only three were calculated.", "VASP then ran DD-RSH-CAM on three of the defect's structures and on the perfect cell, with the atoms held. Those are the states that were stable in r²SCAN or might become so, and the hybrid hasn't tested any other charge. The valence-band top is the perfect cell's highest level, moved by r²SCAN's step from its k-point to the true top, and the gap of 2.2 eV is DD-RSH-CAM's by our DFT code. DD-RSH-CAM's share of exact exchange falls from 100% at short range to 13% at long range, which is the inverse of the crystal's electronic permittivity, and is half way between at 0.4 Å.", "As the Fermi level rises through the gap, the defect's charge goes from +1 to −1. (+1/−1) lies 1.56 eV above the valence-band top and 0.63 eV below the conduction-band bottom. It takes more than one electron at once (negative U), and there the charge 0 lies 0.16 eV higher.", "Counting from the valence-band top, the study from r²SCAN+rVV10's energies, in HSE06's gap of 2.0 eV, has (+1/0) at 1.30 eV; (0/−1) at 1.34 eV. That puts (+1/0) 0.75 eV and (0/−1) 0.70 eV below HSE06's conduction-band bottom.", "At a charge of +1, it has 2 P at 1.68 Å, where P had 2 P at 2.16 Å, and lies 0.6 Å off the site. At a charge of −1, it has 1 P at 1.56 Å, where P had 2 P at 2.16 Å (of which 1 P is now 3.31 Å away), and lies 0.8 Å off the site, and one Na atom has moved 1.4 Å towards the defect's site.", "At a charge of 0, DD-RSH-CAM leaves a force of 1.3 eV/Å, net of any in the perfect cell, on an atom of a localised state that misses being stable by 0.16 eV, so that state might gain up to some tenths of an eV by relaxing."]}, "run_times": {"this_property": ["Our DFT code, r²SCAN DFPT permittivity and Born charges with their ground state (32 atoms, 24 k-points, further k-points of its own for the field's response): 4.5 min on 16 vCPUs (Intel Xeon).", "Our DFT code, RPA@r²SCAN dielectric matrix at one q-point with its ground state (32 atoms, 2 k-points, 2,861 empty bands, 100 eV screening cutoff): 5.0 min on 16 vCPUs (Intel Xeon).", "Our DFT code, DD-RSH-CAM single point (32 atoms, 18 k-points): 3.1 min on 32 vCPUs (Intel Xeon).", "Our DFT code, DD-RSH-CAM's screened stand-in single point with band energies (32 atoms, 18 k-points, bands at 4 k-points): 4.5 min on 32 vCPUs (Intel Xeon).", "Our DFT code, r²SCAN single point, 2 runs (32 atoms): 8 s (18 k-points) and 24 s (72 k-points) on 16 vCPUs (AMD EPYC).", "Our DFT code, r²SCAN single point with band energies, 3 runs (32 atoms, 18 k-points): from 15 s (bands at 30 k-points) to 31 s (bands at 96 k-points) on 16 vCPUs (AMD EPYC), summing to 71 s.", "Our DFT code, HSE06 single point with band energies (32 atoms, 18 k-points, bands at 5 k-points): 4.5 min on 32 vCPUs (Intel Xeon).", "Our DFT code, r²SCAN single point with band energies (32 atoms, 30 k-points, bands at 4 k-points): 16 s on 16 vCPUs (Intel Xeon).", "Our DFT code, r²SCAN DFPT Γ-point phonons, permittivity and Born charges with their ground state (32 atoms, 24 k-points, further k-points of its own for the field's response): 4.3 min on 16 vCPUs (Intel Xeon).", "pydefect, finite-size charge corrections, 14 runs: 2 to 3 s each on 4 vCPUs (AMD EPYC), summing to 37 s.", "Its runs, timed or not, include those on the perfect crystal, and the semilocal search for the defect's structures."]}}